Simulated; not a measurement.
{"formula": "CaSe", "space_group": "Fm-3m", "property": "relaxed structure and ground state", "method": {"name": "r²SCANh", "program": "dft", "in_general": "The crystal is relaxed with density functional theory in a plane-wave PAW code, using r²SCANh, a hybrid of r²SCAN with a tenth of exact exchange, with spin. DFT starts from a learned potential's guess (PET-MAD or PET-OMat) where that lies near the starting structure, and from the starting structure too where the guess goes far. A few collinear magnetic orders are tried wherever a moment survives, and the relaxation keeps the starting symmetry unless such an order lowers it. All this is at 0 K, for perfectly ordered crystals, without zero-point energy, spin–orbit coupling, a Hubbard U or long-range dispersion forces. Here r²SCAN relaxes each crystal first and searches its magnetic orders. r²SCANh then relaxes it again on a coarser k-mesh, and its energy is corrected to the usual mesh by the change that r²SCAN shows between the two. That leaves an error of about 2 meV per atom in an insulator, and up to 20 in a metal. Where both functionals give a crystal no moments and a gap of over 0.15 eV, and r²SCAN shows that the coarser mesh displaces its structure, that is corrected in the same way."}, "structure": {"cell": {"a": 5.935}, "sites": [["Ca", "4a", 0, 0, 0], ["Se", "4b", 0.5, 0.5, 0.5]], "relaxed_in": "r²SCANh", "starting_structure": "a measured one from the Crystallography Open Database", "before_relaxation": {"space_group": "Fm-3m", "cell": {"a": 5.91}, "sites": [["Ca", "4a", 0, 0, 0], ["Se", "4b", 0.5, 0.5, 0.5]]}}, "values": {"volume_Å3_per_atom": 26.13, "density_g_per_cm3": 3.78, "formation_energy_eV_per_atom": -2.365, "band_gap_eV": 3.1, "least_direct_gap_eV": 4.09, "magnetic_order": "none"}, "measured": ["Measured at an unlisted temperature: a = 5.910 Å (Wyckoff, Crystal Structures, volume 1, 1963; COD 9008607). That cell is probably in the old kX units, and so may be 0.2% too short. The relaxed volume is 1.3% larger."], "notes_on_the_results": {"notes": ["Relaxed CaSe: space group Fm-3m, 2 atoms in the primitive cell, 26.13 Å³ per atom, 3.78 g/cm³", "Neighbours: Ca has 6 Se at 2.97 Å [CaSe₆ octahedron]. Se has 6 Ca at 2.97 Å.", "Formation energy: −2.365 eV per atom, from fcc Ca (space group Fm-3m) and trigonal Se (space group P3_121).", "Magnetism: no moments.", "r²SCAN had relaxed the crystal to 26.13 Å³ per atom.", "Band gap (r²SCANh): 3.10 eV, indirect, from Γ to X. The least direct gap is 4.09 eV, at X. On this structure r²SCAN's gap is 2.52 eV, and its least direct gap is 3.46 eV."]}, "run_times": {"this_calculation": ["The learned potential PET-MAD, first guess at the structure, which DFT may not use (2 atoms): 12 s on 4 vCPUs (Intel Xeon).", "r²SCAN single point, 3 runs (2 atoms): from 1 s (5×5×5 k-mesh) to 4 s (6×6×6 k-mesh, spin-polarised) on 4 vCPUs, summing to 7 s.", "r²SCAN relaxation (2 atoms, 6×6×6 k-mesh, 4 steps): 8 s on 4 vCPUs (Intel Xeon).", "r²SCANh relaxation (2 atoms, 5×5×5 k-mesh, 2 steps): 5 s on 16 vCPUs (Intel Xeon).", "r²SCAN single point with band energies, 2 runs (2 atoms, 6×6×6 k-mesh): 1 s (bands at 46 k-points) and 1 s (bands at 6 k-points) on 4 vCPUs (Intel Xeon).", "r²SCANh single point (2 atoms, 6×6×6 k-mesh): 3 s on 16 vCPUs (Intel Xeon).", "Together these used 4.1 vCPU-minutes."]}}